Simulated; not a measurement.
{"formula": "K4CdPd3O8", "space_group": "C2/m", "property": "Bader charges", "method": {"name": "r²SCAN, with Bader's analysis of the density", "program": "our DFT code", "known_error": "In our tests on over 100 crystals, our DFT code's and VASP's mean charges of an element differed by 0.01 e in the median, and by about 0.3 e at most, in perchlorates, where our DFT code's match a calculation with all the electrons."}, "notes": ["Sites are numbered by element in the order of the structure's list, and are given only where an element's atoms differ by 0.05 e or more.", "A Bader charge is not an oxidation state: in a salt it's usually smaller, and in an alloy it also counts how the atoms share the space.", "Our own script averages the atoms' charges, and gives any maximum of the density on a bond between two like atoms of a non-metal or metalloid to those atoms.", "The remaining notes are on the crystal's structure and ground state.", "The gap of an oxide of Zn, Cd, In or tetravalent Sn in r²SCAN is often half the real one."], "structure": {"cell": {"a": 12.216, "b": 6.338, "c": 6.737, "beta": 120.95}, "sites": [["K", "2a", 0, 0, 0], ["K", "2b", 0, 0.5, 0], ["K", "4e", 0.25, 0.25, 0], ["Cd", "2c", 0, 0, 0.5], ["Pd", "2d", 0, 0.5, 0.5], ["Pd", "4f", 0.25, 0.25, 0.5], ["O", "4i", 0.2313, 0, 0.2936], ["O", "4i", 0.2454, 0, 0.6907], ["O", "8j", 0.0548, 0.2709, 0.357]], "relaxed_in": "r²SCAN", "starting_structure": "a calculated one from the Alexandria database"}, "values": {"mean_charges_e": {"K": 0.82, "Cd": 1.21, "Pd": 1.23, "O": -1.02}, "charges_of_unlike_sites_e": {"Pd1": 0.88, "Pd2": 1.41}, "mean_basin_volumes_Å3": {"K": 17.4, "Cd": 15.7, "Pd": 13.4, "O": 12.3}}, "ground_state": {"method": "r²SCAN", "program": "our DFT code", "energy_above_hull_meV_per_atom": 37, "magnetic_order": "none"}, "run_times": {"this_property": ["Our DFT code, r²SCAN single point with Bader charges (16 atoms, 180 k-points): 15 s on 16 vCPUs (Intel Xeon)."]}}